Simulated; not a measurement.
{"formula": "La8Sn2Ge", "space_group": "C2/m", "property": "plasma frequency and Fermi velocity", "method": {"name": "r²SCAN", "program": "The DFT code and BoltzTraP2 26.3.1", "known_error": "In our tests on 28 metals, its plasma frequencies missed the measured ones by 13% in the median and were mostly too high, most of all in the magnets Fe and FeSn, at 1.7 and 2.6 times the measured."}, "notes": ["BoltzTraP2 interpolated the bands from 3852 irreducible k-points. The sums over the Fermi surface are at 300 K, without spin–orbit coupling. The plasma frequency is Drude's, unscreened. All electrons are taken to have one mean free path λ, which isn't calculated. Correlations that make electrons heavier are left out.", "These are the figures of the magnetic order that is given, and can change much with that order."], "caution": "The crystal's structure or ground state is in some doubt; see the notes after the results.", "values": {"plasma_frequency_eV": 2.0, "rms_fermi_velocity_1e5_m_per_s": 2.21, "resistivity_times_mean_free_path_1e-16_ohm_m2": 29.6, "lowest_plasma_frequency_eV": 1.84, "highest_plasma_frequency_eV": 2.25, "resistivity_times_mean_free_path_along_best_axis_1e-16_ohm_m2": 24.0, "resistivity_times_mean_free_path_along_worst_axis_1e-16_ohm_m2": 34.2, "spin_polarisation_of_current_percent": 6}, "structure": {"cell": {"a": 19.76, "b": 5.391, "c": 7.048, "beta": 108.12}, "sites": [["La", "4i", 0.0855, 0, 0.4608], ["La", "4i", 0.1534, 0, 0.9942], ["La", "4i", 0.2791, 0, 0.6935], ["La", "4i", 0.4998, 0, 0.2305], ["Sn", "4i", 0.3313, 0, 0.2718], ["Ge", "2a", 0, 0, 0]], "relaxed_in": "r²SCAN", "starting_structure": "a calculated one from the Alexandria database"}, "ground_state": {"method": "r²SCAN", "program": "dft", "energy_above_hull_meV_per_atom": 84, "magnetic_order": "ferromagnetic", "kind_of_order_is_decided_in_this_method": false}, "notes_on_the_results": {"notes": ["The plasma frequency is 2.25 eV at 19° from c, 1.87 at 19° from the normal to the bc plane and 1.84 along b, with a root mean square of 2.00.", "The resistivity times λ is 24.0 × 10⁻¹⁶ Ω m² at 22° from c, 32.7 along b and 34.2 at 19° from [101], with a harmonic mean of 29.6.", "The mean plasma frequency is 1.45 eV for the majority spin and 1.37 eV for the minority spin, which add in squares. In these sums the two spins have 0.56 and 0.45 states per eV and atom, with root-mean-square velocities of 2.16 and 2.28 × 10⁵ m/s. With one relaxation time, the current's spin polarisation is 6%, in favour of the majority spin.", "The remaining notes are on the crystal's structure and ground state.", "The magnetic order is undecided, since the lowest states are too close to rank with confidence. DFT often gives a metal weak moments that the real one lacks, so this one's may not be real."]}, "run_times": {"this_property": ["r²SCAN single point with band energies, 14 runs (11 atoms, 280 k-points, spin-polarised): from 58 s (bands at 320 k-points) to 6.0 min (bands at 770 k-points) on 16 vCPUs, summing to 31 min.", "BoltzTraP2, band interpolation and Boltzmann transport, 4 runs (11 atoms): from 3 s (16 bands, 70 irreducible k-points) to 13 s (18 bands, 1,332 irreducible k-points) on 4 vCPUs (AMD EPYC), summing to 24 s.", "BoltzTraP2, band interpolation and Boltzmann transport (11 atoms, 18 bands, 3,852 irreducible k-points): 36 s on 32 vCPUs (AMD EPYC).", "Together these used 8.6 vCPU-hours."]}}